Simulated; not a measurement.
{"reaction": "MoEt6 → MoEt5 + Et", "what": "Loss of Et from hexaethylmolybdenum as a radical, in the gas", "ligands": {"Et": "ethyl"}, "about": "Each species is calculated as one uncharged molecule in vacuum, in its lowest form found, whatever its form in a real solid, liquid or vapour. Molecules are chosen to fill series, and some have never been made.", "series": ["Loss of X from MoX6 as a radical, in the gas", "Loss of Et from MoEtZ5 as a radical, in the gas", "Loss of Et from MoEtₙ as a radical, in the gas"], "method": {"program": "The DFT code, in Gaussian basis sets, with all electrons and scalar relativity (X2C).", "structures": "Shapes, conformers and spins were searched with the learned potential OrbMol-v2. The lowest few of each spin were then relaxed in PBE0-D3(BJ), which also gave the harmonic vibrations. That used x2c-TZVPPall on C and H, and the energies' basis on other atoms.", "energies": "Single points on those structures, each with a search for lower electronic states, in x2c-TZVPPall (quadruple zeta from K on) with added diffuse functions, and with no counterpoise correction. Open shells are unrestricted, and so is a singlet where that lowers it. Each species has the spin that is lowest in ωB97M-V, which is the main method. ωB97M(2) is a double hybrid. Its second-order term can fail badly for a partly filled d shell, above all in the first row.", "thermal_terms": "An ideal gas at 1 bar, of rigid rotors with PBE0-D3(BJ)'s unscaled harmonic vibrations. The entropy of modes under about 100 cm⁻¹ is damped by Grimme's formula. Only one conformer counts, so entropies and free energies of floppy molecules are rough. All the methods share these terms, and the spin–orbit shift.", "charges_and_bond_orders": "Intrinsic charges and spin populations come from the DFT code's own form of intrinsic atomic orbitals, and bond orders are Wiberg–Mayer indices in similar orbitals.", "spin_orbit_coupling": "Its shift is that of self-consistent two-component PBE0, in a triple-zeta basis with spin–orbit core potentials on heavy atoms. A light degenerate radical has its first-order lowering instead, and a free F, Cl or Br atom has its hydride's shift plus that lowering (an atom's from the DFT code's built-in PBE atom)."}, "check_against_measurements": "On 30 measured transition metals' bond enthalpies (nearly all to F, Cl or methyl, and none of them to Zr or Hf), ωB97M-V is off by a mean of 18 kJ/mol (4.8%), and passes the marks that were set beforehand. Its changes between like molecules are 23% off, and 47 of the 49 clear ones have the right sign. The other methods' mean errors are PBE0-D3(BJ) 3.7%, r²SCAN-D4 6.2%, ωB97M(2) 5.3%, CCSD(T) 3.8% on 25. CCSD(T)'s leaves out 1 case with a free Cu atom or opposed spins, withheld by a rule made after this check showed that such values can be far off.", "check_of_the_search": "Of 139 random reactions that were searched again, with 2.5 times the effort and other random starts, 0 of 263 species and 2 of 32 saddles came out over 4 kJ/mol lower. The largest fall in a barrier was 41 kJ/mol (13%). The reaction enthalpies moved by a mean of 0.1 kJ/mol (0.04%). That leaves out 1 whose repeat hadn't ended.", "products_less_reactants": {"enthalpy_at_298_K_kJ_per_mol": {"ωB97M-V": 79.2, "PBE0-D3(BJ)": 65.1, "r²SCAN-D4": 71.7, "ωB97M(2)": 103.1}, "agreement": "The 4 values agree on its sign. They span 38 kJ/mol, or 48% of ωB97M-V's.", "no_value": {"CCSD(T)": "A run failed, or lacked memory."}, "its_parts_kJ_per_mol": {"ωB97M-V electronic energy": 95.9, "spin–orbit shift": 0.1, "PBE0-D3(BJ) zero-point energy": -21.8, "heating to 298 K": 5.0}, "PBE0-D3(BJ)_entropy_at_298_K_J_per_mol_K": 222, "ωB97M-V_Gibbs_energy_at_1_bar_kJ_per_mol": {"298 K": 13, "500 K": -32, "700 K": -76}, "D3(BJ)_dispersion's_part_of_PBE0's_value_kJ_per_mol": 20.9}, "the_broken_bond_in_PBE0-D3(BJ)": {"ligand": "Et", "distances_Å": {"Mo–C": 2.197}, "bond_order": 0.82, "relaxed_force_constant_N_per_m": 148, "ligand's_intrinsic_charge_e": -0.18, "ligand's_Bader_charge_e": -0.26, "electronic_energy_to_part_the_unrelaxed_fragments_kJ_per_mol": 192, "their_relaxation_afterwards_kJ_per_mol": {"the rest": -74, "the ligand": -36}}, "repeat_with_ωB97M-V's_structures": {"reaction": {"enthalpy_at_298_K_kJ_per_mol": {"ωB97M-V": 80.9, "PBE0-D3(BJ)": 67.9, "r²SCAN-D4": 69.3, "ωB97M(2)": 104.9}, "change_from_the_first_kJ_per_mol": {"ωB97M-V electronic energy": 5.1, "zero-point energy": -5.7}}}, "ceilings_on_the_rate": {"method": "A rough ceiling, as no path was searched: the equilibrium constant, times the rate at which the two products would rejoin if every collision of hard spheres 5 Å across did so, and at most kT/h. A barrier to rejoining, a change of spin or the need to line up makes the real rate lower, perhaps by powers of ten. It's the forward rate alone, in the high-pressure limit, so a small molecule at a reactor's pressure can be far slower, and a surface far faster. The rates aren't checked against measurements, and an error of 10 kJ/mol changes one 8-fold at 300 °C. The methods share their entropies, whose error can be tenfold too, and isn't in the spread.", "200 °C": {"log10_of_the_rate_per_s": {"ωB97M-V": 12.7, "PBE0-D3(BJ)": 13.0, "r²SCAN-D4": 13.0, "ωB97M(2)": 10.1}, "spread_across_methods_in_powers_of_ten": 2.9, "at the cap that kT/h sets": ["PBE0-D3(BJ)", "r²SCAN-D4"], "in_ωB97M-V": {"set_by": "the products' parting", "ΔH_kJ_per_mol": 79, "log10_of_the_prefactor_of_exp(−ΔH/RT)_per_s": 21.4}}, "300 °C": {"log10_of_the_rate_per_s": {"ωB97M-V": 13.1, "PBE0-D3(BJ)": 13.1, "r²SCAN-D4": 13.1, "ωB97M(2)": 12.0}, "spread_across_methods_in_powers_of_ten": 1.1, "at the cap that kT/h sets": ["ωB97M-V", "PBE0-D3(BJ)", "r²SCAN-D4"]}, "400 °C": "In every method it's at the cap that kT/h sets, 10^13.1 per s, so the energies don't limit it."}, "species": [{"species": "MoEt6", "name": "hexaethylmolybdenum", "formula": "C12H30Mo", "spin": "singlet", "starts_relaxed": {"by the learned potential": 52, "by DFT, until clearly higher": 3}, "in_PBE0-D3(BJ)": {"bonds_to_the_centre": [{"ligand": "Et", "count": 3, "distances_Å": {"Mo–C": 2.127}, "bond_order": 0.87, "relaxed_force_constant_N_per_m": 168, "ligand's_intrinsic_charge_e": -0.23}, {"ligand": "Et", "count": 3, "distances_Å": {"Mo–C": 2.196}, "bond_order": 0.82, "relaxed_force_constant_N_per_m": 149, "ligand's_intrinsic_charge_e": -0.18}], "angles_degrees": {"C–Mo–C": [75, 76, 96, 125, 126, 138]}, "centre's_charge_e": {"intrinsic": 1.22, "Bader": 1.74}, "dipole_moment_D": 1.22, "highest_filled_level_eV": -6.29, "orbital_gap_eV": 4.55, "zero_point_energy_kJ_per_mol": 1029.1, "entropy_at_298_K_J_per_mol_K": 595, "strongest_harmonic_infrared_bands_[cm⁻¹,km/mol]": [[1181, 129], [3030, 218], [3062, 77], [3088, 100], [3136, 166]], "atoms_Å": "Mo 0.000 0.000 0.000; C 0.343 1.496 2.692; C 1.135 0.739 1.640; H -0.285 2.276 2.257; H -0.309 0.829 3.261; H 1.008 1.983 3.413; H 1.752 1.446 1.059; H 1.819 0.030 2.104; C -1.278 2.054 -1.935; C -0.954 1.842 -0.466; H -1.611 3.079 -2.122; H -0.415 1.874 -2.580; H -2.080 1.392 -2.268; H -0.115 2.496 -0.173; H -1.801 2.113 0.162; C 1.100 -2.429 1.494; C -0.168 -1.588 1.507; H 1.079 -3.177 0.702; H 2.015 -1.846 1.362; H 1.213 -2.963 2.444; H -0.289 -1.099 2.475; H -1.031 -2.235 1.354; C -2.730 -0.031 1.374; C -2.140 -0.494 0.050; H -2.347 0.933 1.715; H -3.816 0.084 1.288; H -2.543 -0.750 2.171; H -2.339 -1.557 -0.081; H -2.613 0.034 -0.780; C -0.902 -1.565 -2.464; C -0.168 -1.855 -1.163; H -0.677 -2.336 -3.208; H -1.982 -1.555 -2.323; H -0.629 -0.610 -2.921; H -0.684 -2.652 -0.629; H 0.847 -2.199 -1.370; C 2.873 -0.470 -1.061; C 1.549 0.169 -1.446; H 2.805 -1.560 -1.055; H 3.661 -0.203 -1.772; H 3.212 -0.157 -0.072; H 1.277 -0.086 -2.469; H 1.641 1.268 -1.403"}}, {"species": "MoEt5", "name": "pentaethylmolybdenum", "formula": "C10H25Mo", "spin": "doublet", "⟨S²⟩_in_ωB97M-V": 0.762, "starts_relaxed": {"by the learned potential": 40, "by DFT, until clearly higher": 2}, "in_PBE0-D3(BJ)": {"bonds_to_the_centre": [{"ligand": "Et", "count": 1, "distances_Å": {"Mo–C": 2.154}, "bond_order": 0.86, "relaxed_force_constant_N_per_m": 181, "ligand's_intrinsic_charge_e": -0.19}, {"ligand": "Et", "count": 4, "distances_Å": {"Mo–C": 2.123}, "bond_order": 0.84, "relaxed_force_constant_N_per_m": 182, "ligand's_intrinsic_charge_e": -0.26}], "angles_degrees": {"C–Mo–C": [77, 78, 85, 87, 99, 115, 121, 124, 144]}, "centre's_charge_e": {"intrinsic": 1.12, "Bader": 1.63}, "centre's_intrinsic_spin_population": 1.14, "dipole_moment_D": 1.45, "highest_filled_level_eV": -5.39, "orbital_gap_eV": 4.21, "zero_point_energy_kJ_per_mol": 851.6, "entropy_at_298_K_J_per_mol_K": 561, "strongest_harmonic_infrared_bands_[cm⁻¹,km/mol]": [[507, 46], [3019, 54], [3027, 159], [3081, 103], [3086, 78]], "atoms_Å": "Mo 0.000 0.000 0.000; C 0.319 1.036 -2.647; C -0.376 1.585 -1.410; H 1.385 0.848 -2.484; H 0.249 1.739 -3.483; H -0.132 0.100 -2.990; H -1.435 1.738 -1.615; H 0.053 2.544 -1.119; C -3.117 0.779 0.318; C -2.097 -0.162 -0.289; H -3.051 0.802 1.408; H -2.968 1.802 -0.038; H -4.143 0.497 0.062; H -2.269 -0.256 -1.368; H -2.212 -1.178 0.134; C 2.479 0.262 0.884; C 1.576 1.369 0.393; H 2.774 0.373 1.928; H 3.367 0.131 0.265; H 1.975 -0.734 0.856; H 1.972 1.884 -0.481; H 1.320 2.103 1.157; C -1.141 -1.002 2.733; C -0.407 0.156 2.078; H -2.137 -1.153 2.314; H -1.263 -0.839 3.809; H -0.594 -1.943 2.622; H 0.531 0.344 2.612; H -0.993 1.082 2.147; C 0.578 -3.008 0.101; C 0.611 -1.836 -0.869; H 0.850 -3.947 -0.391; H -0.417 -3.150 0.529; H 1.274 -2.874 0.935; H 1.604 -1.720 -1.317; H -0.095 -2.001 -1.691"}}, {"species": "Et", "name": "ethyl radical", "formula": "C2H5", "smiles": "[CH2]C", "spin": "doublet", "⟨S²⟩_in_ωB97M-V": 0.753}], "run_times": ["search over shapes, conformers and spins, with the learned potential OrbMol-v2, 3 runs (7 to 43 atoms): 14 to 580 s each on 4 vCPUs (AMD EPYC, Intel Xeon).", "PBE0-D3(BJ) relaxations and vibrations, in the DFT code, 2 runs (36 to 43 atoms): 617 to 779 s each on 16 vCPUs (AMD EPYC).", "single points in four functionals, with PBE0's charges and bond orders, in the DFT code, 4 runs (36 to 43 atoms): 334 to 964 s each on 16 vCPUs (AMD EPYC, Intel Xeon).", "PBE0-D3(BJ) relaxations and vibrations, in the DFT code (7 atoms): 20 s on 4 vCPUs (AMD EPYC).", "single points in four functionals, with PBE0's charges and bond orders, in the DFT code, 2 runs (7 atoms): 17 to 19 s each on 4 vCPUs (AMD EPYC).", "PBE0 single points without and with spin–orbit coupling, in the DFT code, 2 runs (36 to 43 atoms): 46 to 138 s each on 16 vCPUs (AMD EPYC).", "CCSD(T) in a triple-zeta basis, and MP2 in a quadruple-zeta one, in the DFT code (43 atoms): 222 s on one H200.", "CCSD(T), not tried on CPUs once it had given no value on a GPU: 1 s on 4 vCPUs (AMD EPYC).", "PBE0 single points without and with spin–orbit coupling, in the DFT code (7 atoms): 6 s on 4 vCPUs (AMD EPYC).", "CCSD(T) in a triple-zeta basis, and MP2 in a quadruple-zeta one, in the DFT code (7 atoms): 9 s on 4 vCPUs (AMD EPYC).", "PBE0-D3(BJ) single points of the two unrelaxed fragments, in the DFT code (36 atoms): 33 s on 16 vCPUs (AMD EPYC).", "ωB97M-V relaxation and vibrations, in the DFT code, 2 runs (36 to 43 atoms): 529 to 1,460 s each on 32 vCPUs (AMD EPYC, Intel Xeon).", "ωB97M-V relaxation and vibrations, in the DFT code (7 atoms): 49 s on 4 vCPUs (AMD EPYC)."]}